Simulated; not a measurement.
{"step": "CH3NC(CH3)NCH2* → CH3CNCH3* + CH2N*", "face": "Ni₂Al₃(10-11)", "about": "Part of a network of reactions for the thermal atomic layer deposition of Ni2Al3 on itself. The slab was cut from the crystal at rev-vdW-DF2's lattice (a = 4.023, c = 4.895 Å), and is 8.5 Å thick, with its lowest 56% of atoms held and Al outermost. In rev-vdW-DF2 it had the lowest surface energy of 27 endings of 9 low-index faces that aren't polar, each in its smallest cell, at chemical potentials midway between those of the film's equilibria with its two neighbouring solids. In rev-vdW-DF2's tests of this slab with Cl, CO and an adatom, a finer k-mesh than the energies' moved an energy of adsorption by up to 0.01 eV (0.9%), a wider cell (where the site was the same) by 0.01 eV (0.9%), and more held layers by 0.04 eV (2.9%), where the percentages are of those energies' mean size.", "method": "Plane-wave PAW DFT in our DFT code. rev-vdW-DF2 made the structures and vibrations, from starts that learned potentials proposed, and r²SCAN+rVV10, optB88-vdW and RPBE are single points on those structures. optB88-vdW is close kin to rev-vdW-DF2, so their agreement shows little, and RPBE has no dispersion, so it binds large fragments too weakly. A star marks what is adsorbed. Each fragment is alone in its cell on a clean face, where a film that grows is crowded and rough. Energies are electronic, with no zero-point energy unless they say so. The slab is Al60Ni30, with its lowest 50 atoms held, in a cell of 1.21 nm² by 25 Å, with a dipole correction. Its k-mesh is 2×2 shifted for structures and 3×3 for energies, which are extrapolated from a Gaussian smearing of 0.2 eV. Each energy had a search for lower electronic states. rev-vdW-DF2's also tested for a magnet, and the other methods have spin only where it found one. Wavenumbers are with the slab held still, so by the reduced mass the stretch of a bond to one of its atoms is too low, by up to about half where that atom is much the lighter. Reactants and products are each at their lowest found, and apart, from runs that aren't among those timed here. Free molecules and solids were relaxed in rev-vdW-DF2 too, in cells and meshes of their own, and each method has one cutoff for them and the slab. Atoms count as bonded within 1.22 times the sum of their covalent radii plus 0.1 Å, and hollows of different stacking aren't told apart.", "search": "The learned potential PET-MAD began 18 scans and 40 guesses with the bonds half made, and refined the lowest, which it also tried at 24 other places. Another learned potential climbed from 32 copies of the lowest tops. DFT tried 4 of the lowest paths, and a lower one may exist. Moves between sites and conformers are taken to be faster than the step. One calculator jumped between all these structures, which is the likely cause of any warning on its trajectory's energy.", "known_errors": ["Against 15 barriers of small molecules on Ru, Rh, Ir and NiAl, derived from measurements (three are those of functionals that match molecular beams, one of them RPBE), the mean absolute error was 0.41 eV (46% of the mean size) in rev-vdW-DF2, 0.50 (55%) in r²SCAN+rVV10, 0.35 (39%) in optB88-vdW and 0.16 (18%) in RPBE. On average rev-vdW-DF2 put the 7 from the gas 0.56 eV (77%) too low, the 5 splittings on the surface 0.29 eV (31%) too low and the 3 recombinations 0.28 eV (22%) too high. In rev-vdW-DF2, 29 differences between them of over 0.2 eV (0.87 on average) were 58% off, and 86% had the right sign. So rev-vdW-DF2 missed our pass mark (0.2 eV and 25%, with differences under 50% off and 85% right in sign). RPBE met it. Trends between faces are barely tested. No measured case had a halogen, a precursor or a large ligand, or was on Mo or a silicide.", "A random 162 steps were searched again on PET-MAD alone, about three times as hard and from another seed. In rev-vdW-DF2 its top was over 0.1 eV lower (about 14% of a typical barrier) in 24, and that much higher in 11. Only 10 of the lower ones were converged saddles that lead to the products, and those were at most 0.5 eV lower.", "As a test of the program alone, VASP made r²SCAN+rVV10 single points on the same structures for 1099 steps of smaller fragments without spin. Its barriers differed from our DFT code's by a mean 0.004 eV (0.6% of their mean size), and by at most 0.03."], "outcome": "The top is a saddle that was converged on DFT's forces, with a negative curvature along its mode. DFT relaxations from its two sides gave the structures before and after it. Those could stop at 0.05 eV/Å, so either may be a shelf and no true minimum.", "top_above_the_reactants_eV": {"rev-vdW-DF2": 1.34, "r²SCAN+rVV10": 1.47, "optB88-vdW": 1.29, "RPBE": 1.62, "range": "0.33 eV, 23% of their mean size (0.18 eV without RPBE)"}, "top_above_the_free_molecule_eV": {"rev-vdW-DF2": -2.73, "r²SCAN+rVV10": -2.87, "optB88-vdW": -2.88, "RPBE": -1.31, "range": "1.57 eV, 64% of their mean size (0.15 eV without RPBE)", "signs": "agree"}, "reaction_energy_eV": {"rev-vdW-DF2": -0.29, "r²SCAN+rVV10": -0.41, "optB88-vdW": -0.37, "RPBE": 0.03, "range": "0.44 eV, 160% of their mean size (0.12 eV without RPBE)", "signs": "too near zero to tell"}, "rates": {"about": "By transition-state theory, at kT/h over the highest in free energy of the top and the two sides, with no tunnelling, diffusion or count of equivalent paths. Where two fragments meet, a constant is per site, and is to be multiplied by both coverages. The adsorbate's atoms vibrate harmonically on a rigid slab, with imaginary modes and those under 50 cm⁻¹ raised to that, which understates the entropy of what is loosely bound.", "°C": [200, 300, 400], "forward": {"rev-vdW-DF2_zero_point_change_to_the_top_eV": -0.12, "rev-vdW-DF2_prefactor_over_the_top_at_300_°C_per_s": "2.6e+12", "log10_rate_constant_per_s": {"rev-vdW-DF2": [-0.7, 1.7, 3.3], "r²SCAN+rVV10": [-2.1, 0.5, 2.3], "optB88-vdW": [-0.1, 2.1, 3.7], "RPBE": [-3.7, -0.8, 1.2], "range": [3.6, 2.9, 2.5], "range_without_RPBE": [2.0, 1.6, 1.4]}}, "backward": {"rev-vdW-DF2_zero_point_change_to_the_top_eV": -0.01, "rev-vdW-DF2_prefactor_over_the_top_at_300_°C_per_s": "1.1e+13", "log10_rate_constant_per_s": {"rev-vdW-DF2": [-4.3, -1.2, 0.9], "r²SCAN+rVV10": [-6.9, -3.4, -0.9], "optB88-vdW": [-4.6, -1.5, 0.7], "RPBE": [-3.9, -0.9, 1.2], "range": [3.0, 2.5, 2.1], "range_without_RPBE": [2.6, 2.2, 1.8]}}, "from_the_gas": {"about": "Of an ideal gas that is trapped at every collision, and then either leaves or takes this step, on 15 sites a nm².", "collisions_per_site_and_s_at_10_Pa": [8800.0, 8000.0, 7400.0], "log10_chance_per_collision": {"rev-vdW-DF2": [0.0, 0.0, 0.0], "r²SCAN+rVV10": [0.0, 0.0, 0.0], "optB88-vdW": [0.0, 0.0, 0.0], "RPBE": [0.0, 0.0, 0.0], "range": [0.0, 0.0, 0.0], "range_without_RPBE": [0.0, 0.0, 0.0]}}}, "in_rev-vdW-DF2": {"apart": {"CH3NC(CH3)NCH2*": "C to 1 Al; N to 1 Al (×2)", "CH2N*": "C to 1 Al; N to 4 Al", "CH3CNCH3*": "C to 2 Al; N to 2 Al"}, "along_the_path": {"before": {"eV_against_the_top_on_the_structures_mesh": -0.23, "parting_N4–C5_Å": 1.57, "bonded": "C to 1 Al (×2); N to 2 Al (×2)"}, "top": {"eV_against_the_top_on_the_structures_mesh": 0.0, "parting_N4–C5_Å": 2.02, "bonded": "C to 1 Al (×2); N to 2 Al (×2)"}, "after": {"eV_against_the_top_on_the_structures_mesh": -1.2, "parting_N4–C5_Å": 3.81, "bonded": "C to 1 Al (×2); N to 3 Al; N to 1 Al"}}, "at_the_top": {"bonds_to_the_slab_Å": {"C1–Al(s)": [2.1], "N4–Al(s)": [1.88, 1.93], "C5–Al(s)": [2.14], "N10–Al(s)": [1.95, 2.34]}, "own_bonds_Å": {"C1–N4": 1.47, "C5–C6": 1.5, "C5–N10": 1.41, "N10–C11": 1.47}, "bader_charge_e": -3.06, "bader_charges_e": {"C1": -0.3, "N4": -1.57, "C5": -0.09, "C6": 0.03, "N10": -1.44, "C11": 0.31}, "work_function_eV": {"clean": 3.87, "with_it": 3.54}, "largest_move_of_a_slab_atom_Å": 0.4, "wavenumbers_cm-1": "266i 102 131 147 198 203 233 243 266 283 343 411 426 481 520 619 646 834 925 962 1013 1072 1081 1100 1128 1144 1196 1341 1389 1400 1410 1423 1436 1446 2862 2893 2907 2919 2949 2962 2975 2996", "structure_Å": "C1 0.00 0.00 1.82; H2 0.37 -0.88 2.37; H3 -0.56 0.64 2.53; N4 1.10 0.69 1.13; C5 2.93 1.23 1.79; C6 2.95 0.62 3.16; H7 3.88 0.91 3.67; H8 2.95 -0.48 3.08; H9 2.10 0.92 3.79; N10 2.79 2.63 1.66; C11 2.31 3.40 2.82; H12 1.36 3.00 3.20; H13 3.05 3.40 3.64; H14 2.15 4.44 2.51; Al(s) -1.04 -0.78 0.17; Al(s) 1.84 -0.34 -0.24; Al(s) 1.04 2.34 0.13; Al(s) 4.22 0.58 0.21; Al(s) 3.67 3.38 0.10"}}, "notes": ["No barrier was sought between the gas and its adsorbed state."], "run_times": ["a search for a fragment's poses with the learned potential PET-MAD (104 atoms): 1,309 s on 16 vCPUs (Intel Xeon).", "a search for a step's saddles with the learned potential PET-MAD (104 atoms): 1,870 s on 16 vCPUs (AMD EPYC).", "rev-vdW-DF2 search for a saddle and its ends in our DFT code, with the learned potential PET-MAD choosing the steps, 2 runs (104 atoms): 513 to 829 s each on 16 vCPUs (AMD EPYC, Intel Xeon).", "rev-vdW-DF2 relaxation of a slab in our DFT code (90 atoms): 31 s on 16 vCPUs (AMD EPYC).", "rev-vdW-DF2 single point on a slab in our DFT code, with a search for lower electronic states, 3 runs (90 to 104 atoms): 43 to 650 s each on 16 vCPUs (AMD EPYC, Intel Xeon).", "r²SCAN+rVV10 single point on a slab in our DFT code, with a search for lower electronic states, 2 runs (90 to 104 atoms): 129 to 135 s each on 16 vCPUs (AMD EPYC).", "optB88-vdW single point on a slab in our DFT code, with a search for lower electronic states, 2 runs (90 to 104 atoms): 32 to 44 s each on 16 vCPUs (AMD EPYC).", "RPBE single point on a slab in our DFT code, with a search for lower electronic states, 2 runs (90 to 104 atoms): 40 to 42 s each on 16 vCPUs (AMD EPYC).", "searches for saddles and their ends with a learned potential, and not DFT (104 atoms): 27 s on one shared H100.", "rev-vdW-DF2 force constants of an adsorbate by finite differences in our DFT code, 3 runs (104 atoms): 724 to 884 s each on 16 vCPUs (Intel Xeon)."]}